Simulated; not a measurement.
{"formula": "Pd3Zn7", "space_group": "C2/m", "property": "relaxed structure and formation energy", "method": {"name": "r²SCAN", "program": "dft", "known_error": "On alloys and other crystals with few anions or none in our tests, it missed measured formation enthalpies by 0.05 eV per atom and volumes by 1.5% on average. Its competing phases and elements may have used any of our builds. Put on one zero, their energies agreed within 0.13 meV per atom in nine of ten, but about one magnetic run in fifty ended in another state."}, "notes": ["A learned potential took the relaxation's first steps, and DFT finished it. No distortion of lower symmetry was looked for, except any that an order of spins or orbitals brings, so the crystal may be unstable against one.", "The hull is built from a list of measured and predicted phases of these elements, in the same method. Most of those were relaxed by a learned potential and then loosely by DFT, which in a few left the potential's cell as it was.", "In our tests the cohesive energies of 22 transition metals missed by 0.4 eV per atom on average, and a compound carries its elements' errors in proportion.", "The states at the Fermi level are averaged over about 0.1 eV.", "A label such as Pd1 counts that element's sites, in the structure's order.", "The formation energy is relative to fcc Pd (ferromagnetic in r²SCAN, unlike the real metal; the moments lower that metal by about 10 meV per Pd atom) and hcp Zn.", "Our list of phases has no other structure of this formula, so none was compared."], "values": {"formation_energy_eV_per_atom": -0.399, "energy_above_hull_meV_per_atom": 21, "cohesive_energy_eV_per_atom": 2.66, "band_gap_eV": 0.0, "states_at_fermi_level_per_eV_per_atom": 0.3, "unenhanced_sommerfeld_coefficient_mJ_per_K2_per_mol_of_atoms": 0.7, "density_g_per_cm3": 9.25, "volume_Å3_per_atom": 13.95, "magnetic_order": "none", "dimensions_of_bonding": 3, "is_polar": false, "nearest_neighbours_Å": {"Pd–Zn": 2.6}, "neighbours": {"Pd1": "12 Zn at 2.69 to 2.74 Å [cuboctahedron]", "Pd2": "10 Zn at 2.60 to 2.77 Å and 2 Pd at 2.95 Å [cuboctahedron]", "Zn1": "4 Pd (2 at 2.60 and 2 at 2.69 Å) and 8 Zn (4 at 2.69 and 4 at 2.75 Å) [cuboctahedron]", "Zn2": "5 Pd at 2.65 to 2.74 Å and 7 Zn (2 at 2.67, 3 at 2.72 and 2 at 2.79 Å) [cuboctahedron]", "Zn3": "5 Pd (2 at 2.64, 2 at 2.73 and 1 at 2.77 Å) and 7 Zn at 2.67 to 2.76 Å [cuboctahedron]", "Zn4": "4 Pd (2 at 2.65 and 2 at 2.70 Å) and 8 Zn at 2.67 to 2.76 Å [cuboctahedron]"}, "lowest_mixture_of_other_formulas": [{"formula": "PdZn3", "space_group": "I4/mmm", "share_of_atoms": 0.8, "formation_energy_eV_per_atom": -0.376, "structure_is_from": "the Materials Project"}, {"formula": "PdZn", "space_group": "P4/mmm", "share_of_atoms": 0.2, "formation_energy_eV_per_atom": -0.596, "structure_is_from": "the Materials Project"}], "energy_above_that_mixture_meV_per_atom": 21}, "structure": {"cell": {"a": 13.921, "b": 3.825, "c": 5.378, "beta": 102.95}, "sites": [["Pd", "2a", 0, 0, 0], ["Pd", "4i", 0.1916, 0, 0.6133], ["Zn", "2c", 0, 0, 0.5], ["Zn", "4i", 0.2016, 0, 0.116], ["Zn", "4i", 0.395, 0, 0.6937], ["Zn", "4i", 0.4015, 0, 0.1941]], "relaxed_in": "r²SCAN", "before_relaxation": {"source": "a calculated one from the Alexandria database", "space_group": "C2/m", "cell": {"a": 14.104, "b": 3.887, "c": 5.423, "beta": 102.48}, "sites": [["Pd", "2a", 0, 0, 0], ["Pd", "4i", 0.1913, 0, 0.6126], ["Zn", "2c", 0, 0, 0.5], ["Zn", "4i", 0.2022, 0, 0.1159], ["Zn", "4i", 0.394, 0, 0.6938], ["Zn", "4i", 0.4014, 0, 0.1941]]}}, "notes_on_the_results": {"notes": ["The relaxed crystal is itself among the listed phases, one from Alexandria.", "No lower state came from starting with parallel spins."]}, "run_times": {"relaxation_and_ground_state": ["The learned potential PET-MAD, first guess at the structure, which DFT may not use (10 atoms): 12 s on 4 vCPUs (Intel Xeon).", "r²SCAN single point, 2 runs (10 atoms): 13 s (72 k-points, spin-polarised) and 14 s (240 k-points, light settings) on 4 vCPUs (AMD EPYC).", "r²SCAN single point, 3 runs (10 atoms): from 7 s (240 k-points, spin-polarised, light settings) to 12 s (756 k-points) on 16 vCPUs (AMD EPYC), summing to 26 s.", "r²SCAN relaxation, 2 runs (10 atoms): 17 s (280 k-points, 11 steps) and 30 s (756 k-points, 7 steps) on 16 vCPUs (AMD EPYC).", "r²SCAN single point with band energies (10 atoms, 360 k-points, bands at 432 k-points): 13 s on 16 vCPUs (AMD EPYC).", "Together these used 26 vCPU-minutes."]}}